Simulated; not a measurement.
{"formula": "FeRh6Cu", "space_group": "P4/mmm", "property": "plasma frequency and Fermi velocity", "method": {"name": "r²SCAN", "program": "The DFT code and BoltzTraP2 26.3.1", "known_error": "In our tests on 28 metals, its plasma frequencies missed the measured ones by 13% in the median and were mostly too high, most of all in the magnets Fe and FeSn, at 1.7 and 2.6 times the measured."}, "notes": ["BoltzTraP2 interpolated the bands from 7884 irreducible k-points. The sums over the Fermi surface are at 300 K, without spin–orbit coupling. The plasma frequency is Drude's, unscreened. All electrons are taken to have one mean free path λ, which isn't calculated. Correlations that make electrons heavier are left out.", "These are the figures of the magnetic order that is given, and can change much with that order.", "The remaining notes are on the crystal's structure and ground state.", "r²SCAN puts the magnetic metals Cr, Fe and Co too low in energy beside many of their compounds, so one that has been made can seem unstable, most of all where that element is among its competing phases.", "r²SCAN can give a metal moments that are too large, or that the real one lacks, and can choose the wrong order."], "structure": {"cell": {"a": 3.773, "c": 7.533}, "sites": [["Fe", "1a", 0, 0, 0], ["Rh", "1c", 0.5, 0.5, 0], ["Rh", "1d", 0.5, 0.5, 0.5], ["Rh", "4i", 0, 0.5, 0.2493], ["Cu", "1b", 0, 0, 0.5]], "relaxed_in": "r²SCAN", "starting_structure": "a calculated one from the Alexandria database"}, "values": {"plasma_frequency_eV": 6.14, "rms_fermi_velocity_1e5_m_per_s": 4.44, "resistivity_times_mean_free_path_1e-16_ohm_m2": 6.44, "lowest_plasma_frequency_eV": 5.94, "highest_plasma_frequency_eV": 6.24, "resistivity_times_mean_free_path_along_best_axis_1e-16_ohm_m2": 6.25, "resistivity_times_mean_free_path_along_worst_axis_1e-16_ohm_m2": 6.86, "spin_polarisation_of_current_percent": 23}, "ground_state": {"method": "r²SCAN", "program": "dft", "energy_above_hull_meV_per_atom": 51, "magnetic_order": "ferromagnetic"}, "notes_on_the_results": {"notes": ["The plasma frequency is 6.24 eV in the ab plane and 5.94 along c, with a root mean square of 6.14.", "The resistivity times λ is 6.25 × 10⁻¹⁶ Ω m² in the ab plane and 6.86 along c, with a harmonic mean of 6.44.", "The mean plasma frequency is 4.81 eV for the majority spin and 3.82 eV for the minority spin, which add in squares. In these sums the two spins have 0.38 and 0.60 states per eV and atom, with root-mean-square velocities of 5.56 and 3.54 × 10⁵ m/s. With one relaxation time, the current's spin polarisation is 23%, in favour of the majority spin."]}, "run_times": {"this_property": ["r²SCAN single point with band energies, 35 runs (8 atoms, 784 k-points, spin-polarised): from 12 s (bands at 75 k-points) to 72 s (bands at 464 k-points) on 16 vCPUs, summing to 12 min.", "BoltzTraP2, band interpolation and Boltzmann transport, 5 runs (8 atoms): from 8 s (23 bands, 75 irreducible k-points) to 82 s (25 bands, 2,916 irreducible k-points) on 4 vCPUs (AMD EPYC), summing to 2.4 min.", "BoltzTraP2, band interpolation and Boltzmann transport (8 atoms, 25 bands, 7,884 irreducible k-points): 5.7 min on 32 vCPUs (AMD EPYC).", "Together these used 6.5 vCPU-hours."]}}